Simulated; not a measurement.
{"material": "amorphous SiO₂/largely crystalline HfO₂ with an oxide layer of 75% Rb and 25% Nb", "family": "dipole layers between amorphous silica and largely crystalline hafnia", "design": {"dopant": "Nb", "codopant": "Rb", "share": 75}, "added_cations_1e14_per_cm2": {"Nb": 1.81, "Rb": 5.44}, "method": "Learned potentials made this structure. NEP89 quenched the two films, and PET-MAD relaxed them, and then, with every mass set to 25 u, melted the middle of the stack at 5000 K, held it at 3200 K for 4.5 ps, cooled it to 1400 K in 9 ps and then to 100 K, and relaxed it. r²SCAN at 500 eV (PAW, Γ point, dipole correction) then relaxed it for up to 12 steps, towards 0.12 eV/Å. Atoms tagged 0 stayed where the potentials put them, and those tagged 2 moved as one body. The undoped stacks' and crystalline oxides' values were calculated beforehand in the DFT code, with the same PAW files. A threshold shift is the vacuum step of a blank, which is the same stack with a layer of HfO₂, less this stack's.", "check_against_measurements": "This method missed its check: for six elements, differences between mean shifts were 0.32 V off, where 0.25 was allowed and predicting no change gives 0.44. That supports a large change's direction, and not its size. The other quantities are unchecked. No measured shift was compared for Nb. No measured shift was compared for Rb.", "limits": "There is no silicon channel, gate metal or fixed charge, and the layer was put at the interface by hand. The potentials have no explicit long-range electrostatics. PET-MAD's energies favour large dipoles more than r²SCAN's do, so it probably exaggerates differences between layers. The slab's free faces can set its gap. The melt's height is fixed by an assumed volume for each oxide, which the added thickness mostly repeats.", "note": "This is one small glass. Its step scatters from glass to glass by 0.6 to 1.2 V, depending on the layer, so only the mean of many is a prediction. A state's shares are as the DFT code divides it among the atoms, and another division would give other shares.", "zero_of_the_shifts": "The blank only adds HfO₂ to HfO₂, which should shift nothing, yet its vacuum step lies 0.26 ± 0.05 V from that of the stack with no layer, for an unknown cause. So the zero of these shifts is unsure by about that much, and those from the blank were mostly more negative than the measured ones.", "threshold_shift_of_all_cells_V": {"mean": -1.664, "standard_error": 0.115, "cells": 126, "mean_from_the_stack_with_no_layer": -1.396}, "r2SCAN": {"vacuum_step_hafnia_less_silica_eV": -0.527, "slab_gap_eV": 4.504, "highest_filled_state_shares": {"O": 0.95, "Si": 0.0, "Hf": 0.05, "Rb": 0.0, "Nb": 0.0}, "lowest_empty_state_shares": {"O": 0.6, "Si": 0.13, "Hf": 0.05, "Rb": 0.15, "Nb": 0.07}, "threshold_shift_V": -1.066, "largest_force_left_eV_per_angstrom": 0.094, "dopants": {"Nb": {"effective_coordination_number": 4.36, "oxygen_bond_angstrom": 1.901, "share_of_its_oxygens_on_Si": 0.2, "share_of_its_oxygens_on_Hf": 0.6}, "Rb": {"effective_coordination_number": 5.45, "oxygen_bond_angstrom": 2.944, "share_of_its_oxygens_on_Si": 0.48, "share_of_its_oxygens_on_Hf": 0.48}}, "Si_O_Si_bridges": 47, "oxygens_on_one_Si": 3, "O_O_bonds": 0}, "structure_from_the_learned_potentials": {"cell_angstrom": [10.5, 10.5, 30.0], "elements": "O O O Si O O Si O O Si Si Si O O Si Si O Si O Si O Si Si Si O O Si O Si O O O Si Si O O Si O O Si O O Si O O O O O O O O O O Si O Si Si O O Si O O O O O O O O Si O O O O O O O Hf Hf Hf Hf Hf Hf O Hf O Hf O O O O Hf O Hf O O O Hf O O Hf O O O O O O Hf Hf O O O O Hf Hf O O O O O O O O O O Hf O O O O O Hf Hf Hf Hf O Hf O Hf O O O O O Hf O O Rb O Nb Nb O Rb O Rb O O Rb O Rb Rb", "tags": "1001000010000011101111011111001000101000010000101111001100011000011101012112222121111112122211222211221111112121212121112122212122112222121212211111111111111111", "positions_angstrom": [[1.491, 10.402, 13.22], [1.394, 6.51, 7.705], [8.62, 4.161, 5.448], [0.391, 6.528, 11.355], [8.257, 10.079, 8.988], [5.277, 7.773, 5.92], [3.845, 8.242, 6.488], [9.301, 0.424, 6.886], [5.12, 8.309, 10.449], [4.896, 7.31, 9.198], [1.675, 0.043, 9.074], [8.517, 4.153, 8.576], [9.757, 8.275, 7.619], [2.667, 0.768, 8.036], [7.732, 10.231, 10.529], [7.01, 2.044, 11.212], [5.747, 2.353, 12.276], [6.628, 7.547, 6.774], [4.208, 5.978, 9.892], [2.645, 0.17, 12.19], [4.038, 2.278, 10.19], [7.483, 7.728, 12.411], [4.367, 3.67, 6.491], [4.696, 8.307, 12.018], [9.736, 9.762, 14.101], [9.837, 5.356, 11.864], [8.285, 4.958, 11.437], [0.311, 7.724, 12.441], [2.022, 5.938, 6.323], [6.277, 7.185, 8.341], [8.006, 8.799, 11.299], [3.202, 4.806, 6.356], [3.911, 0.792, 7.026], [8.727, 9.536, 7.537], [6.548, 2.715, 9.764], [3.847, 7.892, 8.092], [10.03, 8.189, 13.829], [3.892, 2.138, 6.068], [4.679, 3.568, 8.08], [0.535, 7.675, 8.426], [0.061, 2.708, 6.617], [7.306, 6.179, 11.911], [7.195, 4.681, 6.118], [7.486, 8.92, 6.706], [1.434, 8.998, 8.67], [0.747, 5.16, 5.606], [0.272, 7.5, 15.068], [3.81, 9.864, 6.245], [0.066, 7.097, 9.88], [8.428, 1.065, 11.29], [6.284, 0.407, 10.747], [3.162, 1.711, 12.498], [7.202, 4.192, 7.656], [10.064, 4.243, 6.268], [8.49, 7.594, 13.667], [3.467, 5.698, 11.323], [5.148, 2.332, 9.009], [7.341, 6.294, 6.057], [0.371, 0.977, 8.872], [4.248, 2.653, 11.752], [2.117, 0.12, 10.632], [2.702, 7.331, 5.733], [9.688, 4.899, 7.719], [8.979, 2.593, 8.693], [5.714, 4.137, 5.64], [1.837, 5.763, 11.295], [3.834, 4.239, 11.952], [8.289, 5.053, 9.847], [9.943, 1.676, 7.741], [3.911, 6.905, 12.328], [5.21, 1.019, 8.022], [3.848, 9.6, 12.396], [9.994, 0.855, 24.552], [8.082, 9.636, 18.778], [0.58, 1.582, 19.446], [1.245, 3.248, 22.536], [2.998, 4.665, 23.017], [1.245, 2.002, 24.124], [8.251, 7.247, 24.127], [9.966, 5.674, 19.174], [6.497, 4.666, 23.017], [8.14, 3.142, 20.406], [1.072, 1.951, 14.997], [8.237, 8.313, 20.368], [4.548, 6.881, 19.109], [1.124, 7.744, 16.953], [6.481, 7.269, 20.682], [8.256, 8.496, 22.545], [4.829, 4.358, 18.995], [1.247, 5.776, 22.737], [9.998, 9.911, 23.03], [1.249, 8.497, 22.544], [1.428, 3.095, 20.38], [1.894, 9.568, 16.002], [10.001, 8.543, 24.506], [2.996, 8.545, 24.5], [8.246, 2.0, 24.122], [2.995, 3.298, 24.492], [8.396, 1.63, 19.119], [6.488, 5.795, 19.246], [9.996, 3.296, 24.497], [4.746, 0.527, 22.733], [8.185, 6.904, 18.887], [9.985, 0.389, 16.664], [6.526, 9.767, 20.897], [9.977, 7.108, 20.629], [4.831, 8.518, 20.305], [3.051, 5.487, 18.496], [4.748, 5.78, 22.729], [3.136, 1.959, 20.231], [6.494, 3.296, 24.488], [3.032, 4.486, 20.902], [2.995, 9.913, 23.026], [6.575, 0.525, 19.17], [3.001, 6.102, 24.545], [6.566, 4.487, 20.893], [8.249, 0.523, 22.738], [10.005, 4.132, 20.836], [9.957, 9.711, 20.786], [5.083, 9.72, 18.731], [2.996, 0.857, 24.548], [0.716, 9.14, 18.491], [1.244, 0.525, 22.739], [4.744, 3.253, 22.534], [6.496, 9.914, 23.025], [6.355, 1.946, 20.607], [6.498, 6.103, 24.544], [6.231, 5.406, 17.201], [8.252, 3.248, 22.536], [8.249, 5.776, 22.733], [9.876, 0.249, 18.66], [4.664, 3.096, 20.512], [4.745, 2.003, 24.118], [4.75, 7.249, 24.124], [9.997, 6.101, 24.549], [9.998, 4.663, 23.022], [5.727, 1.967, 17.896], [1.248, 7.248, 24.128], [1.295, 4.364, 18.827], [6.499, 8.545, 24.497], [2.962, 9.236, 20.814], [4.748, 8.502, 22.541], [6.494, 0.856, 24.546], [1.118, 8.416, 20.389], [3.571, 4.029, 16.856], [2.734, 6.634, 16.838], [0.268, 2.394, 11.712], [8.255, 4.445, 18.919], [5.404, 3.667, 16.953], [0.7, 0.211, 15.112], [6.036, 8.261, 12.947], [2.067, 4.647, 14.746], [1.7, 6.868, 19.274], [8.438, 5.33, 15.602], [10.34, 6.287, 17.351], [7.951, 3.445, 11.864], [2.97, 0.929, 17.753], [6.11, 3.308, 15.354], [5.071, 7.983, 16.347], [7.556, 1.096, 14.785]]}, "structure_after_r2SCAN": {"cell_angstrom": [10.5, 10.5, 30.0], "elements": "O O O Si O O Si O O Si Si Si O O Si Si O Si O Si O Si Si Si O O Si O Si O O O Si Si O O Si O O Si O O Si O O O O O O O O O O Si O Si Si O O Si O O O O O O O O Si O O O O O O O Hf Hf Hf Hf Hf Hf O Hf O Hf O O O O Hf O Hf O O O Hf O O Hf O O O O O O Hf Hf O O O O Hf Hf O O O O O O O O O O Hf O O O O O Hf Hf Hf Hf O Hf O Hf O O O O O Hf O O Rb O Nb Nb O Rb O Rb O O Rb O Rb Rb", "tags": "1001000010000011101111011111001000101000010000101111001100011000011101012112222121111112122211222211221111112121212121112122212122112222121212211111111111111111", "positions_angstrom": [[1.487, 10.381, 13.153], [1.394, 6.51, 7.705], [8.62, 4.161, 5.448], [0.385, 6.55, 11.337], [8.257, 10.079, 8.988], [5.277, 7.773, 5.92], [3.845, 8.242, 6.488], [9.301, 0.424, 6.886], [5.12, 8.316, 10.44], [4.896, 7.31, 9.198], [1.675, 0.043, 9.074], [8.517, 4.153, 8.576], [9.757, 8.275, 7.619], [2.667, 0.768, 8.036], [7.725, 10.24, 10.524], [7.015, 2.054, 11.194], [5.758, 2.365, 12.259], [6.628, 7.547, 6.774], [4.207, 5.981, 9.885], [2.668, 0.169, 12.17], [4.042, 2.282, 10.186], [7.492, 7.741, 12.397], [4.367, 3.67, 6.491], [4.707, 8.306, 12.011], [9.665, 9.91, 13.947], [9.841, 5.378, 11.863], [8.292, 4.968, 11.435], [0.288, 7.802, 12.345], [2.022, 5.938, 6.323], [6.277, 7.185, 8.341], [7.99, 8.798, 11.266], [3.202, 4.806, 6.356], [3.911, 0.792, 7.026], [8.727, 9.536, 7.537], [6.55, 2.726, 9.748], [3.847, 7.892, 8.092], [10.038, 8.346, 13.724], [3.892, 2.138, 6.068], [4.679, 3.568, 8.08], [0.535, 7.675, 8.426], [0.061, 2.708, 6.617], [7.315, 6.189, 11.912], [7.195, 4.681, 6.118], [7.486, 8.92, 6.706], [1.434, 8.998, 8.67], [0.747, 5.16, 5.606], [0.353, 7.752, 14.951], [3.81, 9.864, 6.245], [0.05, 7.067, 9.849], [8.422, 1.07, 11.276], [6.278, 0.419, 10.722], [3.196, 1.696, 12.499], [7.202, 4.192, 7.656], [10.064, 4.243, 6.268], [8.528, 7.659, 13.628], [3.466, 5.705, 11.319], [5.148, 2.332, 9.009], [7.341, 6.294, 6.057], [0.371, 0.977, 8.872], [4.254, 2.66, 11.748], [2.156, 0.121, 10.609], [2.702, 7.331, 5.733], [9.688, 4.899, 7.719], [8.979, 2.593, 8.693], [5.714, 4.137, 5.64], [1.837, 5.797, 11.295], [3.824, 4.242, 11.93], [8.292, 5.061, 9.842], [9.943, 1.676, 7.741], [3.921, 6.909, 12.318], [5.21, 1.019, 8.022], [3.875, 9.605, 12.394], [10.002, 1.134, 24.358], [8.09, 9.895, 18.582], [0.597, 1.878, 19.227], [1.253, 3.527, 22.342], [3.006, 4.944, 22.823], [1.253, 2.282, 23.929], [8.259, 7.526, 23.933], [9.951, 5.936, 18.997], [6.505, 4.945, 22.822], [8.13, 3.422, 20.215], [0.948, 2.102, 14.69], [8.246, 8.587, 20.182], [4.559, 7.14, 18.937], [1.18, 7.985, 16.847], [6.489, 7.553, 20.484], [8.264, 8.776, 22.35], [4.869, 4.595, 18.78], [1.255, 6.055, 22.542], [10.006, 10.19, 22.836], [1.256, 8.776, 22.349], [1.427, 3.374, 20.183], [1.876, 9.836, 15.921], [10.009, 8.823, 24.312], [3.004, 8.825, 24.306], [8.254, 2.279, 23.928], [3.003, 3.577, 24.298], [8.418, 1.884, 18.988], [6.479, 6.075, 19.056], [10.004, 3.575, 24.303], [4.754, 0.806, 22.539], [8.197, 7.159, 18.718], [9.926, 0.634, 16.498], [6.53, 10.052, 20.697], [10.002, 7.382, 20.436], [4.839, 8.8, 20.112], [3.077, 5.732, 18.316], [4.756, 6.059, 22.534], [3.138, 2.254, 20.021], [6.502, 3.576, 24.293], [3.043, 4.782, 20.689], [3.002, 10.193, 22.832], [6.592, 0.792, 18.958], [3.009, 6.382, 24.351], [6.567, 4.774, 20.702], [8.256, 0.803, 22.543], [10.006, 4.412, 20.636], [9.965, 9.991, 20.597], [5.097, 9.983, 18.524], [3.004, 1.136, 24.354], [0.709, 9.414, 18.331], [1.252, 0.804, 22.544], [4.752, 3.532, 22.339], [6.504, 10.194, 22.831], [6.331, 2.232, 20.363], [6.506, 6.382, 24.35], [6.233, 5.687, 16.998], [8.26, 3.527, 22.341], [8.257, 6.056, 22.539], [9.886, 0.513, 18.502], [4.659, 3.382, 20.333], [4.753, 2.282, 23.923], [4.757, 7.529, 23.929], [10.005, 6.38, 24.355], [10.006, 4.942, 22.827], [5.826, 2.198, 17.586], [1.256, 7.527, 23.934], [1.312, 4.646, 18.636], [6.507, 8.824, 24.303], [2.976, 9.518, 20.621], [4.755, 8.781, 22.347], [6.502, 1.136, 24.352], [1.135, 8.688, 20.206], [3.585, 4.241, 16.66], [2.774, 6.856, 16.658], [0.276, 2.394, 11.738], [8.256, 4.692, 18.707], [5.428, 3.936, 16.731], [0.624, 0.367, 14.974], [6.046, 8.267, 12.94], [1.873, 4.847, 14.73], [1.751, 7.179, 19.047], [8.483, 5.466, 15.499], [10.363, 6.539, 17.184], [7.956, 3.454, 11.844], [2.997, 1.23, 17.542], [6.125, 3.63, 15.117], [5.095, 8.238, 16.166], [7.463, 1.296, 14.753]]}, "run_times": ["melt and quench of 2 cells with the learned potential PET-MAD, 64 runs (160 atoms): 2,134 to 6,205 s each on 4 vCPUs (AMD EPYC, Intel Xeon).", "r²SCAN relaxation, 126 runs (160 atoms): 122 to 906 s each on 16 vCPUs (AMD EPYC, Intel Xeon).", "HSE06 single point, 4 runs (160 atoms): 405 to 897 s each on 16 vCPUs (AMD EPYC, Intel Xeon)."]}